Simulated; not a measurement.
{"formula": "Fe3Pt6Cu", "space_group": "P2_1/m", "property": "magnetic ground state among collinear orders", "method": {"name": "r²SCAN", "program": "dft", "known_error": "On metals of V to Ni other than oxides and halides in our tests, it told rightly whether a magnet has a net moment or is an antiferromagnet in 82 of 96, made strong magnets' net moments 14% too large on average, and gave moments to 13 of 22 that have no magnetic order. Its competing phases and elements may have used any of our builds. Put on one zero, their energies agreed within 0.13 meV per atom in nine of ten, but about one magnetic run in fifty ended in another state."}, "notes": ["The moments are spins alone, and a site's is that within a sphere whose radius is about 0.4 of its atom's shortest bond.", "A label such as Fe1 counts that element's sites, in the structure's order.", "The values with spin–orbit coupling rest on a further run, with no atom moved and the spins started along c. All the others leave it out.", "Moments that are too large can reverse the polarisation's sign, as they do in iron.", "r²SCAN puts the magnetic metals Cr, Fe and Co too low in energy beside many of their compounds, so one that has been made can seem unstable, most of all where that element is among its competing phases.", "In our tests r²SCAN made most magnetic metals' net moments too large, a few by over half. A weak moment can be several times too large, and even a large one may not be real."], "caution": "Some of these results are doubtful; see the notes after them.", "structure": {"cell": {"a": 8.474, "b": 3.858, "c": 8.683, "beta": 91.45}, "sites": [["Fe", "2e", 0.0528, 0.25, 0.4015], ["Fe", "2e", 0.2505, 0.25, 0.9945], ["Fe", "2e", 0.8504, 0.25, 0.7929], ["Pt", "2e", 0.1392, 0.25, 0.6957], ["Pt", "2e", 0.3436, 0.25, 0.2991], ["Pt", "2e", 0.5599, 0.25, 0.8996], ["Pt", "2e", 0.6527, 0.25, 0.1979], ["Pt", "2e", 0.7538, 0.25, 0.5001], ["Pt", "2e", 0.9581, 0.25, 0.1012], ["Cu", "2e", 0.4519, 0.25, 0.5978]], "relaxed_in": "r²SCAN", "starting_structure": "a calculated one from the Alexandria database"}, "values": {"magnetic_order": "ferromagnetic", "kind_of_order_is_decided_in_this_method": true, "net_moment_μB_per_formula_unit": 11.8, "magnetisation_T": 0.97, "site_moments_μB": {"Fe1": 3.3, "Fe2": 3.44, "Fe3": 3.34, "Pt1": 0.37, "Pt2": 0.33, "Pt3": 0.34, "Pt4": 0.3, "Pt5": 0.32, "Pt6": 0.4}, "spin_polarisation_at_fermi_level_percent": -38, "with_spin_orbit": {"sizes_of_spin_moments_μB": {"Fe": {"from": 3.28, "to": 3.42}, "Pt": {"from": 0.27, "to": 0.38}}, "net_spin_moment_μB_per_formula_unit": 11.64}, "without_it_on_the_same_k_points": {"sizes_of_spin_moments_μB": {"Fe": {"from": 3.3, "to": 3.44}, "Pt": 0.34}, "net_spin_moment_μB_per_formula_unit": 11.8}, "list_of_orders": [{"order": "parallel spins", "energy_meV_per_magnetic_atom": 0}, {"order": "spins opposed in none of the Fe1–Fe3 pairs at 2.70 Å, none of the Fe1–Fe1 pairs at 2.74 Å, none of the Fe2–Fe3 pairs at 2.82 Å, none at 3.78 Å and all of the Fe2–Fe2 pairs at 4.65 Å", "energy_meV_per_magnetic_atom": 5.6}, {"order": "spins opposed in none of the Fe1–Fe3 pairs at 2.70 Å, none of the Fe1–Fe1 pairs at 2.74 Å, none of the Fe2–Fe3 pairs at 2.82 Å, all at 3.78 Å and all of the Fe2–Fe2 pairs at 4.65 Å", "energy_meV_per_magnetic_atom": 11.4}, {"order": "spins opposed in all of the Fe1–Fe3 pairs at 2.70 Å, none of the Fe1–Fe1 pairs at 2.74 Å, all of the Fe2–Fe3 pairs at 2.82 Å, all at 3.78 Å and none of the Fe2–Fe2 pairs at 4.65 Å", "energy_meV_per_magnetic_atom": 64}]}, "ground_state": {"method": "r²SCAN", "program": "dft", "energy_above_hull_meV_per_atom": 39}, "notes_on_the_results": {"notes": ["By their coarse meshes of k-points, the list's energies can be several meV off.", "The polarisation is averaged over about 0.1 eV, and is negative since it favours the minority spin.", "This is the lowest state found from 37 collinear starts. The list's distances and energies, per Fe, are from rougher runs with fewer k-points, on the structure relaxed from parallel spins. With the two compared states relaxed and with the full k-points, the best other state lies 6.0 meV per Fe higher. The list leaves out further states, from +11.4 up."]}}